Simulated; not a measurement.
{"series": "Crystals in R-3m with 2 As, 2+2 Cu and 1 X in the primitive cell: Hall coefficients", "what_changes": "the element X, and at times its site or the structure's type", "about": "These values are gathered from the members' own records, and the series may have further members that aren't given here. A pair of members is compared in the methods that have both. The methods disagree on it if two put it in opposite orders, each by more than any stated margin, and it's otherwise too close to tell if one is within that margin. Signs are counted likewise. A percentage is null where the mean size is within the margin. Agreement between methods doesn't show that they're right.", "quantities": [{"quantity": "the mean weak-field Hall coefficient at 295 K, for equal mean free paths, in 1e-10 m³/C", "methods_and_checks": ["Plane-wave PAW DFT, on perfect crystals at zero pressure, some of which may really be disordered, or stable only at another pressure or temperature. The main method is r²SCAN. Every method takes the main one's 0 K lattice. The transport is semiclassical, and the scattering isn't calculated: all states are assumed to have equal paths. The mean is a third of the Hall tensor's trace, and is negative for electrons. Our Hall coefficients missed their lab check, which was fixed beforehand for equal paths. In 15 nonmagnetic compounds at room temperature, two of them silicides and none an aluminide, the main method's differed from the measured ones by a median 59%, with one sign wrong, and 5 of 14 elements' signs were wrong too. For equal times the compounds' differed by 57%, with no sign wrong. With the phonons' own scattering they differed by 39%, with no sign wrong, in the 14 that gave a value. Most of the measurements are of films or were read off figures, and three doubtful ones were left out. Other studies of three of our worst misses, which we looked for only afterwards, differ from those used by up to tenfold and lie nearer to ours, so these figures may overstate our errors up to twofold."], "members": [{"member": "KCu4As2 (R-3m)", "note": "The mean Hall coefficient's sign depends on the scattering: r²SCAN's for equal paths is the opposite of that for equal times, and so may be wrong. In r²SCAN its ρλ differs 110-fold between directions, so a polycrystal's Hall coefficient can lie far from this mean. In r²SCAN, PBEsol, LAK, HSE06 and r²SCAN with spin–orbit coupling it conducts so poorly in some direction that the Hall components with the current or the Hall voltage along it, and so their mean, may be numerically unsure.", "r²SCAN": 12.5, "PBEsol": 12.2, "LAK": 13.1, "HSE06": 10.1, "r²SCAN with spin–orbit coupling": 12.5}, {"member": "SrCu4As2 (R-3m)", "r²SCAN": -5.6, "PBEsol": -1.3, "LAK": -6.91, "HSE06": -11.0, "r²SCAN with spin–orbit coupling": -5.58}, {"member": "BaCu4As2 (R-3m)", "r²SCAN": -4.9, "PBEsol": -2.11, "LAK": -6.13, "HSE06": -9.64, "r²SCAN with spin–orbit coupling": -5.04}], "agreement": {"margin": 0.05, "all methods": {"on_each_member's_sign": {"agree": 3, "disagree": 0}, "on_each_pair's_order": {"agree": 2, "disagree": 1}}, "PBEsol against r²SCAN": {"on_each_member's_sign": {"agree": 3, "disagree": 0}, "on_each_pair's_order": {"agree": 2, "disagree": 1}, "mean_difference": 2.26, "mean_absolute_difference_as_percent_of_the_mean_size": 32.1, "mean_absolute_difference_in_changes_between_members_as_percent_of_their_mean_size": 25.4}, "LAK against r²SCAN": {"on_each_member's_sign": {"agree": 3, "disagree": 0}, "on_each_pair's_order": {"agree": 3, "disagree": 0}, "mean_difference": -0.647, "mean_absolute_difference_as_percent_of_the_mean_size": 13.7, "mean_absolute_difference_in_changes_between_members_as_percent_of_their_mean_size": 10.6}, "HSE06 against r²SCAN": {"on_each_member's_sign": {"agree": 3, "disagree": 0}, "on_each_pair's_order": {"agree": 3, "disagree": 0}, "mean_difference": -4.18, "mean_absolute_difference_as_percent_of_the_mean_size": 54.5, "mean_absolute_difference_in_changes_between_members_as_percent_of_their_mean_size": 16.6}, "r²SCAN with spin–orbit coupling against r²SCAN": {"on_each_member's_sign": {"agree": 3, "disagree": 0}, "on_each_pair's_order": {"agree": 3, "disagree": 0}, "mean_difference": -0.04, "mean_absolute_difference_as_percent_of_the_mean_size": 0.7, "mean_absolute_difference_in_changes_between_members_as_percent_of_their_mean_size": 0.9}}}, {"quantity": "the mean weak-field Hall coefficient at 295 K, for equal relaxation times, in 1e-10 m³/C", "methods_and_checks": ["Plane-wave PAW DFT, on perfect crystals at zero pressure, some of which may really be disordered, or stable only at another pressure or temperature. The main method is r²SCAN. Every method takes the main one's 0 K lattice. The transport is semiclassical, and the scattering isn't calculated: all states are assumed to have equal times. The mean is a third of the Hall tensor's trace, and is negative for electrons. Our Hall coefficients missed their lab check, which was fixed beforehand for equal paths. In 15 nonmagnetic compounds at room temperature, two of them silicides and none an aluminide, the main method's differed from the measured ones by a median 59%, with one sign wrong, and 5 of 14 elements' signs were wrong too. For equal times the compounds' differed by 57%, with no sign wrong. With the phonons' own scattering they differed by 39%, with no sign wrong, in the 14 that gave a value. Most of the measurements are of films or were read off figures, and three doubtful ones were left out. Other studies of three of our worst misses, which we looked for only afterwards, differ from those used by up to tenfold and lie nearer to ours, so these figures may overstate our errors up to twofold."], "members": [{"member": "KCu4As2 (R-3m)", "note": "The mean Hall coefficient's sign depends on the scattering: r²SCAN's for equal paths is the opposite of that for equal times, and so may be wrong. In r²SCAN its ρλ differs 110-fold between directions, so a polycrystal's Hall coefficient can lie far from this mean. In r²SCAN, PBEsol, LAK, HSE06 and r²SCAN with spin–orbit coupling it conducts so poorly in some direction that the Hall components with the current or the Hall voltage along it, and so their mean, may be numerically unsure.", "r²SCAN": -0.418, "PBEsol": 0.45, "LAK": 0.139, "HSE06": 0.166, "r²SCAN with spin–orbit coupling": -0.412}, {"member": "SrCu4As2 (R-3m)", "r²SCAN": -1.85, "PBEsol": -3.39, "LAK": -1.25, "HSE06": 2.55, "r²SCAN with spin–orbit coupling": -1.9}, {"member": "BaCu4As2 (R-3m)", "r²SCAN": -6.48, "PBEsol": -4.87, "LAK": -6.35, "HSE06": -4.07, "r²SCAN with spin–orbit coupling": -6.54}], "agreement": {"margin": 0.05, "all methods": {"on_each_member's_sign": {"agree": 1, "disagree": 2}, "on_each_pair's_order": {"agree": 2, "disagree": 1}}, "PBEsol against r²SCAN": {"on_each_member's_sign": {"agree": 2, "disagree": 1}, "on_each_pair's_order": {"agree": 3, "disagree": 0}, "mean_difference": 0.313, "mean_absolute_difference_as_percent_of_the_mean_size": 45.9, "mean_absolute_difference_in_changes_between_members_as_percent_of_their_mean_size": 52.0}, "LAK against r²SCAN": {"on_each_member's_sign": {"agree": 2, "disagree": 1}, "on_each_pair's_order": {"agree": 3, "disagree": 0}, "mean_difference": 0.429, "mean_absolute_difference_as_percent_of_the_mean_size": 14.7, "mean_absolute_difference_in_changes_between_members_as_percent_of_their_mean_size": 7.8}, "HSE06 against r²SCAN": {"on_each_member's_sign": {"agree": 1, "disagree": 2}, "on_each_pair's_order": {"agree": 2, "disagree": 1}, "mean_difference": 2.46, "mean_absolute_difference_as_percent_of_the_mean_size": 84.5, "mean_absolute_difference_in_changes_between_members_as_percent_of_their_mean_size": 62.9}, "r²SCAN with spin–orbit coupling against r²SCAN": {"on_each_member's_sign": {"agree": 3, "disagree": 0}, "on_each_pair's_order": {"agree": 3, "disagree": 0}, "mean_difference": -0.0347, "mean_absolute_difference_as_percent_of_the_mean_size": 1.3, "mean_absolute_difference_in_changes_between_members_as_percent_of_their_mean_size": 1.1}}}, {"quantity": "the transverse magnetoresistance at 295 K, in 10 T and for a path of 10 nm, in %", "methods_and_checks": ["Plane-wave PAW DFT, on perfect crystals at zero pressure, some of which may really be disordered, or stable only at another pressure or temperature. The main method is r²SCAN. Every method takes the main one's 0 K lattice. The transport is semiclassical, and the scattering isn't calculated: all states are assumed to have equal paths. It's a mean over three axes at right angles, and has no lab check."], "members": [{"member": "KCu4As2 (R-3m)", "r²SCAN": 1.2, "PBEsol": 1.3, "LAK": 1.1, "HSE06": 1.1, "r²SCAN with spin–orbit coupling": 1.2}, {"member": "SrCu4As2 (R-3m)", "r²SCAN": 0.94, "PBEsol": 1.3, "LAK": 0.94, "HSE06": 1.3, "r²SCAN with spin–orbit coupling": 0.93}, {"member": "BaCu4As2 (R-3m)", "r²SCAN": 1.2, "PBEsol": 1.6, "LAK": 1.0, "HSE06": 0.98, "r²SCAN with spin–orbit coupling": 1.1}], "agreement": {"margin": 0.01, "all methods": {"on_each_member's_sign": {"agree": 3, "disagree": 0}, "on_each_pair's_order": {"agree": 0, "disagree": 3}}, "PBEsol against r²SCAN": {"on_each_member's_sign": {"agree": 3, "disagree": 0}, "on_each_pair's_order": {"agree": 1, "disagree": 0, "too_close_to_tell": 2}, "mean_difference": 0.287, "mean_absolute_difference_as_percent_of_the_mean_size": 25.7, "mean_absolute_difference_in_changes_between_members_as_percent_of_their_mean_size": 115.4}, "LAK against r²SCAN": {"on_each_member's_sign": {"agree": 3, "disagree": 0}, "on_each_pair's_order": {"agree": 2, "disagree": 0, "too_close_to_tell": 1}, "mean_difference": -0.1, "mean_absolute_difference_as_percent_of_the_mean_size": 9.0, "mean_absolute_difference_in_changes_between_members_as_percent_of_their_mean_size": 76.9}, "HSE06 against r²SCAN": {"on_each_member's_sign": {"agree": 3, "disagree": 0}, "on_each_pair's_order": {"agree": 0, "disagree": 2, "too_close_to_tell": 1}, "mean_difference": 0.0133, "mean_absolute_difference_as_percent_of_the_mean_size": 20.4, "mean_absolute_difference_in_changes_between_members_as_percent_of_their_mean_size": 223.1}, "r²SCAN with spin–orbit coupling against r²SCAN": {"on_each_member's_sign": {"agree": 3, "disagree": 0}, "on_each_pair's_order": {"agree": 2, "disagree": 0, "too_close_to_tell": 1}, "mean_difference": -0.0367, "mean_absolute_difference_as_percent_of_the_mean_size": 3.3, "mean_absolute_difference_in_changes_between_members_as_percent_of_their_mean_size": 38.5}}}]}